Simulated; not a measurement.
{"formula": "Y4NiAl12", "space_group": "Im-3m", "property": "relaxed structure and formation energy", "method": {"name": "r²SCAN", "program": "dft", "known_error": "On alloys and other crystals with few anions or none in our tests, it missed measured formation enthalpies by 0.05 eV per atom and volumes by 1.5% on average. Its competing phases and elements may have used any of our builds. Put on one zero, their energies agreed within 0.13 meV per atom in nine of ten, but about one magnetic run in fifty ended in another state."}, "notes": ["A learned potential took the relaxation's first steps, and DFT finished it. No distortion of lower symmetry was looked for, except any that an order of spins or orbitals brings, so the crystal may be unstable against one.", "The hull is built from a list of measured and predicted phases of these elements, in the same method. Most of those were relaxed by a learned potential and then loosely by DFT, which in a few left the potential's cell as it was.", "In our tests the cohesive energies of 22 transition metals missed by 0.4 eV per atom on average, and a compound carries its elements' errors in proportion.", "The states at the Fermi level are averaged over about 0.1 eV.", "A label such as Al1 counts that element's sites, in the structure's order.", "The formation energy is relative to hcp Y (ferromagnetic in r²SCAN, unlike the real metal; the moments lower that metal by about 40 meV per Y atom), ferromagnetic fcc Ni and fcc Al.", "Our list of phases has no other structure of this formula, so none was compared."], "structure": {"cell": {"a": 8.56}, "sites": [["Y", "8c", 0.25, 0.25, 0.25], ["Ni", "2a", 0, 0, 0], ["Al", "12d", 0.25, 0, 0.5], ["Al", "12e", 0.2822, 0, 0]], "relaxed_in": "r²SCAN", "before_relaxation": {"source": "a calculated one from the Alexandria database", "space_group": "Im-3m", "cell": {"a": 8.605}, "sites": [["Y", "8c", 0.25, 0.25, 0.25], ["Ni", "2a", 0, 0, 0], ["Al", "12d", 0.25, 0, 0.5], ["Al", "12e", 0.2835, 0, 0]]}}, "values": {"formation_energy_eV_per_atom": -0.506, "energy_above_hull_meV_per_atom": 24, "cohesive_energy_eV_per_atom": 4.28, "band_gap_eV": 0.0, "states_at_fermi_level_per_eV_per_atom": 0.28, "unenhanced_sommerfeld_coefficient_mJ_per_K2_per_mol_of_atoms": 0.67, "density_g_per_cm3": 3.91, "volume_Å3_per_atom": 18.45, "magnetic_order": "none", "dimensions_of_bonding": 3, "is_polar": false, "nearest_neighbours_Å": {"Ni–Al": 2.42, "Al–Al": 2.84, "Y–Al": 3.03}, "neighbours": {"Y": "12 Al (6 at 3.03 and 6 at 3.04 Å) [cuboctahedron]", "Ni": "6 Al at 2.42 Å [octahedron]", "Al1": "8 Al (4 at 2.84 and 4 at 3.03 Å) and 4 Y at 3.03 Å [cuboctahedron]", "Al2": "1 Ni at 2.42 Å, 4 Al at 2.84 Å and 4 Y at 3.04 Å"}, "shortest_distances_of_other_pairs_Å": {"Y–Ni": 3.71}, "lowest_mixture_of_other_formulas": [{"formula": "YAl3", "space_group": "P6_3/mmc", "share_of_atoms": 0.392, "formation_energy_eV_per_atom": -0.468, "structure_is_from": "the Materials Project"}, {"formula": "YAl2", "space_group": "Fd-3m", "share_of_atoms": 0.353, "formation_energy_eV_per_atom": -0.581, "structure_is_from": "the Materials Project"}, {"formula": "YNi3Al9", "space_group": "R32", "share_of_atoms": 0.255, "formation_energy_eV_per_atom": -0.553, "structure_is_by_analogy": true}], "energy_above_that_mixture_meV_per_atom": 24}, "notes_on_the_results": {"notes": ["The relaxed crystal is itself among the listed phases, one from Alexandria.", "No moments survive from a start with parallel spins."]}, "run_times": {"relaxation_and_ground_state": ["The learned potential PET-OMat, first guess at the structure, which DFT may not use (17 atoms): 8 s on 4 vCPUs (AMD EPYC).", "r²SCAN single point, 3 runs (17 atoms): from 9 s (3×3×3 k-mesh, spin-polarised) to 10 s (5×5×5 k-mesh, spin-polarised, light settings) on 4 vCPUs (AMD EPYC), summing to 28 s.", "r²SCAN single point (17 atoms, 9×9×9 k-mesh): 6 s on 16 vCPUs (AMD EPYC).", "r²SCAN relaxation (17 atoms, 5×5×5 k-mesh, 4 steps): 8 s on 16 vCPUs (AMD EPYC).", "r²SCAN single point with band energies (17 atoms, 6×6×6 k-mesh, bands at 47 k-points): 7 s on 16 vCPUs (AMD EPYC).", "Together these used 8.0 vCPU-minutes."]}}